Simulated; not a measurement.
{"formula": "C4H8Li2O8", "space_group": "P-1", "property": "point defect", "of": {"defect": "C vacancy", "site": ["C", "2i", 0.3807, 0.8447, 0.1669]}, "method": {"name": "HSE06 supercell at one k-point, with the atoms held where r²SCAN+rVV10 left them after a search in PBEsol, and corrected for its size", "program": "VASP 6.6.1, with our DFT code for the band gap and the permittivities, and pydefect 0.10.1 for the correction"}, "notes": ["Only the nearest neighbours are listed, so longer bonds may be left out.", "The remaining notes are on the crystal's structure and ground state.", "The gap in r²SCAN+rVV10 is typically 20 to 30% too narrow, by our tests."], "caution": "Some of these results are doubtful; see the notes after them.", "values": {"host_band_gap_eV": 6.45, "stable_charges": [2, 0, -2], "further_charges_may_be_stable": true, "transition_levels": [{"charges": "+2/0", "above_valence_band_eV": 1.73, "below_conduction_band_eV": 4.72}, {"charges": "0/-2", "above_valence_band_eV": 5.18, "below_conduction_band_eV": 1.27}]}, "structure": {"cell": {"a": 6.07, "b": 7.18, "c": 8.918, "alpha": 103.93, "beta": 91.16, "gamma": 100.55}, "sites": [["Li", "2i", 0.1472, 0.3957, 0.395], ["Li", "2i", 0.1608, 0.0025, 0.7727], ["H", "2i", 0.0984, 0.2337, 0.1085], ["H", "2i", 0.1371, 0.7062, 0.8523], ["H", "2i", 0.1344, 0.5829, 0.1282], ["H", "2i", 0.2226, 0.1633, 0.5191], ["H", "2i", 0.2565, 0.9187, 0.1267], ["H", "2i", 0.4497, 0.3071, 0.5526], ["H", "2i", 0.4684, 0.4872, 0.1985], ["H", "2i", 0.4582, 0.0728, 0.3495], ["C", "2i", 0.1028, 0.7469, 0.3566], ["C", "2i", 0.2496, 0.6754, 0.2253], ["C", "2i", 0.3807, 0.8447, 0.1669], ["C", "2i", 0.4948, 0.2369, 0.9741], ["O", "2i", 0.0096, 0.1282, 0.6586], ["O", "2i", 0.0128, 0.7554, 0.812], ["O", "2i", 0.1002, 0.6702, 0.4693], ["O", "2i", 0.2851, 0.1837, 0.9679], ["O", "2i", 0.3381, 0.2349, 0.4668], ["O", "2i", 0.3872, 0.5641, 0.2811], ["O", "2i", 0.3858, 0.6446, 0.9132], ["O", "2i", 0.4654, 0.0236, 0.7185]], "relaxed_in": "r²SCAN+rVV10", "starting_structure": "a measured one from the Crystallography Open Database"}, "ground_state": {"method": "r²SCAN+rVV10", "program": "our DFT code", "energy_above_hull_meV_per_atom": 91, "magnetic_order": "none"}, "notes_on_the_results": {"notes": ["Charges from +2 to −2 were calculated, in a supercell of 88 atoms whose images lie 8.5 Å apart. There, at one mean-value k-point, away from Γ, VASP relaxed eleven defect structures with PBEsol, and then, with r²SCAN+rVV10, the best at each charge that the defect held. A relaxation stops, often at its first step in the second functional, once it is predicted to gain under 4 meV more in the first or 8 meV in the second, and that gain is counted. One that runs out of steps may have up to 50 meV left. The size correction (after Kumagai and Oba) uses a static permittivity of 3.9 to 4.7 by axis. Of three sites it is on the one that is lowest at a charge of 0, by 0.22 and 3.20 eV in PBEsol. Its other charges were started only there, and on another site its levels may differ. Of the four sites that C has, only three were calculated.", "VASP then ran HSE06 on five of the defect's structures and on the perfect cell, with the atoms held. Those are the states that were stable in r²SCAN or might become so, and the hybrid hasn't tested any other charge. The valence-band top is the perfect cell's highest level, moved by r²SCAN's step from its k-point to the true top, and the gap of 6.4 eV is HSE06's by our DFT code.", "As the Fermi level rises through the gap, the defect's charge seems to go from +2 to 0, then −2. (+2/0) lies 1.73 eV above the valence-band top and 4.72 eV below the conduction-band bottom. It takes more than one electron at once (negative U), and there the charge +1 lies 1.10 eV higher. (0/−2) lies 5.18 eV above the valence-band top and 1.27 eV below the conduction-band bottom. It takes more than one electron at once, but there the charge −1 lies 0.07 eV higher, so near that a negative U isn't shown.", "Counting from the valence-band top, the study from r²SCAN+rVV10's energies, in the same gap, has (+2/0) at 1.66 eV; (0/−1) at 4.97 eV; (−1/−2) at 5.08 eV.", "At a charge of 0, one H atom nearby moves 1.3 Å, and then has 1 C at 1.11 Å, while one other H atom moves 0.9 Å towards the site, and 4 atoms have between them formed 1 C–H bond of 1.11 Å and 1 C–O bond of 1.42 Å. At a charge of −2, one H atom nearby moves 1.3 Å towards the site, and then has 1 O at 0.99 Å, while one other H atom moves 1.2 Å, and 8 atoms have between them formed 3 H–O bonds of 0.99 to 1.20 Å and 1 C–H bond of 1.10 Å. At a charge of +2, its nearest H (at first 1.10 Å away) moves about 0.15 Å inwards, and 7 atoms have between them formed 3 H–O bonds of 0.98 to 1.19 Å and 1 C–O bond of 1.46 Å.", "The study in r²SCAN has these doubts, which the hybrid hasn't tested. A separate search, for the crystal's doping limits, found this defect lower, with a formation energy at the valence-band top of 5.09 eV at a charge of −1 and 10.01 eV at −2, though perhaps on another site. So a stable charge or a level may be missing or wrong here.", "HSE06 often makes so wide a gap too narrow, by a few tenths of an eV or, in the widest, by over 2 eV, so levels may lie further from one edge or both than is given, and one just inside the true gap may be missed."], "on_the_method": {"known_error": "This sort of defect wasn't checked systematically, but donors' levels deeper than 0.1 eV were 0.3 eV from measured ones on average, and anion vacancies' 0.5 eV."}}, "run_times": {"this_property": ["Our DFT code, r²SCAN single point, 2 runs (44 atoms): 9 s (36 k-points) and 15 s (120 k-points) on 16 vCPUs (AMD EPYC).", "Our DFT code, r²SCAN single point with band energies, 3 runs (44 atoms, 36 k-points): from 9 s (bands at 15 k-points) to 19 s (bands at 103 k-points) on 16 vCPUs (AMD EPYC), summing to 41 s.", "Our DFT code, HSE06 single point with band energies (44 atoms, 18 k-points, bands at 4 k-points): 2.2 min on 16 vCPUs (Intel Xeon).", "Our DFT code, r²SCAN single point with band energies (44 atoms, 60 k-points, bands at 4 k-points): 13 s on 16 vCPUs (Intel Xeon).", "Our DFT code, r²SCAN DFPT Γ-point phonons, permittivity and Born charges with their ground state (44 atoms, 36 k-points, further k-points of its own for the field's response): 2.7 min on 16 vCPUs (Intel Xeon).", "pydefect, finite-size charge corrections, 18 runs: 2 to 3 s each on 4 vCPUs, summing to 39 s.", "Its runs, timed or not, include those on the perfect crystal, and the semilocal search for the defect's structures."]}}